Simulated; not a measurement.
{"formula": "SrSnO3", "space_group": "I4/mcm", "property": "point defect", "of": {"defect": "Sb on Sn's site"}, "method": {"name": "r²SCAN supercell at one k-point, searched from several starting structures in PBEsol, corrected for its size, and set against HSE06's band edges", "program": "VASP 6.6.1, with our DFT code for the band edges and the permittivity, and pydefect 0.10.1 for the correction", "known_error": "Twenty donors' levels were 0.15 eV from measured ones on average, but the seven deeper than 0.1 eV were 0.4 off and the worst 1.4; formation energies were 0.5 eV off for Schottky and Frenkel pairs, nearly all in halides, and a like calculation of neutral oxygen vacancies was 0.8 eV off."}, "notes": ["Charges from +1 to −1 were calculated, in a supercell of 60 atoms whose images lie 9.9 Å apart. There, at one mean-value k-point, away from Γ, VASP relaxed nine defect structures with PBEsol, and then, with r²SCAN, the best at each charge that the defect held. A relaxation stops, often at its first step in the second functional, once it is predicted to gain under 4 meV more in the first or 8 meV in the second, and that gain is counted. One that runs out of steps may have up to 50 meV left. The size correction (after Kumagai and Oba) uses a static permittivity of 15.2 to 18.8 by axis.", "The remaining notes are on the crystal's structure and ground state.", "A real form can lie above another if it is made at high pressure or temperature. DFT can also misrank two forms, as r²SCAN puts rutile above anatase, and hcp Co above bcc.", "The gap in r²SCAN is typically 20 to 30% too narrow, by our tests."], "caution": "Some of these results are doubtful; see the notes after them.", "values": {"host_band_gap_eV": 3.48, "stable_charges": [1, 0], "transition_levels": [{"charges": "+1/0", "above_valence_band_eV": 3.46, "below_conduction_band_eV": 0.01, "kind": "shallow donor"}], "formation_energy_with_fermi_level_at_valence_band_top_eV": {"+1": -2.98, "0": 0.48}, "formation_energy_with_fermi_level_in_mid_gap_eV": -1.24, "growth_for_these_energies": {"favours_the_defect": "most", "chemical_potentials_from_elements_at_0_K_eV": {"Sb": -0.06, "Sn": -0.81}, "in_equilibrium_with": ["solid Sr₂Sb₂O₅ (structure by analogy)", "solid Sr₂Sb₂O₇ from the Materials Project"]}}, "structure": {"cell": {"a": 5.675, "c": 8.225}, "sites": [["Sr", "4b", 0, 0.5, 0.25], ["Sn", "4c", 0, 0, 0], ["O", "4a", 0, 0, 0.25], ["O", "8h", 0.1979, 0.6979, 0]], "relaxed_in": "r²SCAN", "starting_structure": "a calculated one from the Materials Project"}, "ground_state": {"method": "r²SCAN", "program": "our DFT code", "energy_above_hull_meV_per_atom": 7, "magnetic_order": "none"}, "notes_on_the_results": {"notes": ["Aligned by the mean electrostatic potential, HSE06's valence-band top lies 0.82 eV below r²SCAN's, and its conduction-band bottom 0.09 eV above r²SCAN's, whose gap is 2.57 eV with the supercell's settings. These values leave out spin–orbit coupling, which hardly changes the ground state's gap. Unless it is said below, a deep level stays put while those edges move, so its depth changes by that edge's shift.", "The level (+1/0) is shallow: no deeper state of its electron was found by a search that began in PBEsol, and a hydrogen-like model with a calculated band mass of 0.31 free-electron masses binds it by roughly 0.014 eV.", "At a charge of +1, it has 6 O at 1.99 Å, where Sn had 6 O at 2.05 Å.", "At a charge of −1 the extra electrons spread widely from each of the search's usual starting structures that settled in PBEsol, whose conduction band lies too low. So four distorted starting structures were relaxed again at a k-point where that band lies 1.05 eV higher. The lowest structure that kept those electrons localised was relaxed in r²SCAN at the usual k-point, and kept them there too.", "With the Fermi level at the valence-band top, the formation energy is 4.94 eV at a charge of −1. By these runs that charge is never stable, and in a larger cell the defect may not keep it.", "O₂ is taken as no richer than at 1000 K and 1 bar, and all else is at 0 K. With the Fermi level less than 2.98 eV above the valence-band top its energy is below zero, so it would form until it had pushed the Fermi level back.", "Only the nearest neighbours are listed, so longer bonds may be left out. HSE06 often makes so wide a gap too narrow, by a few tenths of an eV or, in the widest, by over 2 eV, so levels may lie further from one edge or both than is given, and one just inside the true gap may be missed. The edges' error also passes into the formation energies of charged states, and of those with a shallow or localised carrier.", "The remaining notes are on the crystal's structure and ground state.", "The crystal lies 7 meV per atom above another structure of this formula, a measured one (COD 9014162) in space group Pnma."]}, "run_times": {"this_property": ["Our DFT code, HSE06 single point with band energies (10 atoms, 75 k-points, bands at 3 k-points): 27 s on 16 vCPUs (AMD EPYC).", "Our DFT code, r²SCAN single point with band energies (10 atoms, 5×5×5 k-mesh, bands at 4 k-points): 6 s on 4 vCPUs (AMD EPYC).", "Our DFT code, r²SCAN DFPT Γ-point phonons, permittivity and Born charges with their ground state (10 atoms, 5×5×5 k-mesh, further k-points of its own for the field's response): 19 s on 16 vCPUs (AMD EPYC).", "pydefect, finite-size charge corrections, 9 runs: 2 to 3 s each on 4 vCPUs (AMD EPYC), summing to 23 s.", "Its runs, timed or not, include those on the perfect crystal, and any on an element, but not those behind its hull of competing phases."]}}